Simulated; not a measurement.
{"formula": "Y5Co2Ge", "space_group": "I4/mcm", "property": "altermagnetism and spin splitting", "method": {"name": "r²SCAN", "program": "dft", "known_error": "Its classing of a given order agreed with a second analysis for all 137 antiferromagnets in our tests, so it is as sure as the calculated order and structure."}, "notes": ["The remaining notes are on the crystal's structure and ground state.", "r²SCAN puts the magnetic metals Cr, Fe and Co too low in energy beside many of their compounds, so one that has been made can seem unstable, most of all where that element is among its competing phases.", "r²SCAN can give a metal moments that are too large, or that the real one lacks, and can choose the wrong order."], "structure": {"cell": {"a": 7.437, "c": 13.758}, "sites": [["Y", "4c", 0, 0, 0], ["Y", "16l", 0.1697, 0.6697, 0.1411], ["Co", "8h", 0.3931, 0.8931, 0], ["Ge", "4a", 0, 0, 0.25]], "relaxed_in": "r²SCAN", "starting_structure": "a calculated one from the Alexandria database"}, "values": {"is_altermagnet": false, "largest_spin_moment_within_a_sphere_μB": 1.38, "best_other_order_less_best_altermagnet_meV_per_magnetic_atom": -63}, "ground_state": {"method": "r²SCAN", "program": "dft", "energy_above_hull_meV_per_atom": 50, "magnetic_order": "antiferromagnetic"}, "notes_on_the_results": {"notes": ["In the calculated order, spins are parallel out to 2.25 Å, and opposed in half of the Co–Co pairs at 4.28 Å and in all at 6.06 Å. The real crystal's pattern can be another.", "It isn't an altermagnet, since a translation takes one spin's atoms to the other's, which makes the two spins' bands the same at every k-point. Of the orders that were searched, the best altermagnet lies 63 meV per Co higher. That compares the best order of each sort on the structure and k-points of the search's rougher runs, and so leaves out what each gains by relaxing."]}}